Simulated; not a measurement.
{"formula": "ZnSe", "space_group": "F-43m", "property": "the elastic constants, and the bulk, shear and Young's moduli", "method": {"name": "small strains, starting from the crystal as relaxed in rev-vdW-DF2", "program": "VASP 6.6.1", "run_in": "rev-vdW-DF2", "as_run": ["VASP strained the relaxed crystal, in rev-vdW-DF2."], "in_general": "The cell is strained slightly along each independent direction, its atoms are relaxed, and the elastic constants are read from the stresses, in the ground state's own method and magnetic order. The moduli are Hill's means for a dense polycrystal at 0 K. They say how a perfect crystal gives at first, and nothing of when it yields or breaks. Our DFT code, VASP or ABINIT gives the forces and stresses, and our own scripts fit the constants to them. Outside our DFT code they also relax the atoms, and they correct VASP's stress for its cutoff."}, "notes": ["VASP strained the relaxed crystal, in rev-vdW-DF2."], "structure": {"cell": {"a": 5.698}, "sites": [["Zn", "4a", 0, 0, 0], ["Se", "4c", 0.25, 0.25, 0.25]], "relaxed_in": "rev-vdW-DF2", "starting_structure": "a measured one from the Crystallography Open Database"}, "values": {"bulk_modulus_in_GPa": 60, "shear_modulus_in_GPa": 27, "Young's_modulus_in_GPa": 71}, "notes_on_the_results": {"notes": ["Elastic constants in GPa (atoms relaxed under strains of about 1%): C₁₁ = 81.9, C₁₂ = 48.5, C₄₄ = 37.6.", "A polycrystal, by Hill's mean: bulk modulus 59.6 GPa, shear modulus 27.1 GPa, Young's modulus 70.7 GPa, Poisson's ratio 0.30."]}, "run_times": {"this_calculation": ["The learned potential PET-OMat, finite-difference Hessian to precondition DFT's relaxation, 2 runs (2 atoms): 9 to 10 s each on 4 vCPUs (AMD EPYC).", "VASP, rev-vdW-DF2 relaxation in a fixed cell for the elastic constants, 2 runs (2 atoms, 7×7×7 k-mesh, 2 steps): 23 to 24 s each on 16 vCPUs (AMD EPYC).", "Together these used 14 vCPU-minutes."]}}